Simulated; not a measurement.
{"formula": "FeCo2Zn", "space_group": "P4/mmm", "property": "plasma frequency and Fermi velocity", "method": {"name": "r²SCAN", "program": "The DFT code and BoltzTraP2 26.3.1", "known_error": "In our tests on 28 metals, its plasma frequencies missed the measured ones by 13% in the median and were mostly too high, most of all in the magnets Fe and FeSn, at 1.7 and 2.6 times the measured."}, "notes": ["BoltzTraP2 interpolated the bands from 207 irreducible k-points. The sums over the Fermi surface are at 300 K, without spin–orbit coupling. The plasma frequency is Drude's, unscreened. All electrons are taken to have one mean free path λ, which isn't calculated. Correlations that make electrons heavier are left out.", "These are the figures of the magnetic order that is given, and can change much with that order.", "The remaining notes are on the crystal's structure and ground state.", "r²SCAN puts the magnetic metals Cr, Fe and Co too low in energy beside many of their compounds, so one that has been made can seem unstable, most of all where that element is among its competing phases.", "r²SCAN can give a metal moments that are too large, or that the real one lacks, and can choose the wrong order."], "values": {"plasma_frequency_eV": 4.11, "rms_fermi_velocity_1e5_m_per_s": 4.14, "resistivity_times_mean_free_path_1e-16_ohm_m2": 12.9, "lowest_plasma_frequency_eV": 2.53, "highest_plasma_frequency_eV": 4.71, "resistivity_times_mean_free_path_along_best_axis_1e-16_ohm_m2": 9.71, "resistivity_times_mean_free_path_along_worst_axis_1e-16_ohm_m2": 36.9}, "structure": {"cell": {"a": 2.856, "c": 5.672}, "sites": [["Fe", "1a", 0, 0, 0], ["Co", "2h", 0.5, 0.5, 0.2391], ["Zn", "1b", 0, 0, 0.5]], "relaxed_in": "r²SCAN", "starting_structure": "a calculated one from the Alexandria database"}, "ground_state": {"method": "r²SCAN", "program": "dft", "energy_above_hull_meV_per_atom": 57, "magnetic_order": "antiferromagnetic"}, "notes_on_the_results": {"notes": ["The plasma frequency is 4.71 eV in the ab plane and 2.53 along c, with a root mean square of 4.11. On their own k-mesh, these sums have 0.44 states per eV and atom at the Fermi level.", "The resistivity times λ is 9.71 × 10⁻¹⁶ Ω m² in the ab plane and 36.9 along c, with a harmonic mean of 12.9."]}, "run_times": {"this_property": ["r²SCAN single point with band energies, 3 runs (8 atoms, 2,312 k-points, spin-polarised): from 13 s (bands at 90 k-points) to 23 s (bands at 320 k-points) on 16 vCPUs (AMD EPYC), summing to 56 s.", "BoltzTraP2, band interpolation and Boltzmann transport, 2 runs (8 atoms, 14 bands): 8 s (90 irreducible k-points) and 8 s (207 irreducible k-points) on 4 vCPUs (AMD EPYC).", "Together these used 16 vCPU-minutes."]}}